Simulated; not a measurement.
{"formula": "Na2CuP4O12", "space_group": "C2/c", "property": "magnetic ground state among collinear orders", "method": {"name": "r²SCAN", "program": "dft", "known_error": "On insulators without a U in our tests, it told rightly whether a magnet has a net moment or is an antiferromagnet in 124 of 135, missed measured ordered moments by 0.4 μB on average, and gave an order to 9 of 22 that really have none. Its competing phases and elements may have used one too. Put on one zero, their energies agreed within 0.13 meV per atom in nine of ten, but about one magnetic run in fifty ended in another state."}, "notes": ["The moments are spins alone, and a site's is that within a sphere whose radius is about 0.4 of its atom's shortest bond.", "A label such as O4 counts that element's sites, in the structure's order."], "caution": "Some of these results are doubtful; see the notes after them.", "structure": {"cell": {"a": 9.408, "b": 13.348, "c": 7.767, "beta": 95.4}, "sites": [["Na", "8f", 0.1743, 0.1426, 0.1955], ["Cu", "4e", 0, 0.6378, 0.25], ["P", "8f", 0.1041, 0.1555, 0.6232], ["P", "8f", 0.1385, 0.4264, 0.1765], ["O", "4e", 0, 0.379, 0.25], ["O", "4e", 0, 0.896, 0.25], ["O", "8f", 0.0496, 0.138, 0.4413], ["O", "8f", 0.1226, 0.462, 0.6597], ["O", "8f", 0.1351, 0.2611, 0.6843], ["O", "8f", 0.1737, 0.3674, 0.0253], ["O", "8f", 0.2444, 0.0897, 0.6616]], "relaxed_in": "r²SCAN", "starting_structure": "a measured one from the Crystallography Open Database"}, "values": {"magnetic_order": "ferromagnetic", "kind_of_order_is_decided_in_this_method": false, "net_moment_μB_per_formula_unit": 1.0, "magnetisation_T": 0.048, "site_moments_μB": {"Cu": 0.74, "O4": 0.05, "O5": 0.05}, "list_of_orders": [{"order": "parallel spins", "energy_meV_per_magnetic_atom": 0}, {"order": "spins opposed in none of the Cu–Cu pairs at 5.35 Å and half at 6.54 Å", "energy_meV_per_magnetic_atom": 0.0}, {"order": "spins opposed in none of the Cu–Cu pairs at 5.35 Å and all at 6.54 Å", "energy_meV_per_magnetic_atom": 0.0}, {"order": "spins opposed in half of the Cu–Cu pairs at 5.35 Å and all at 6.54 Å", "energy_meV_per_magnetic_atom": 0.1}, {"order": "spins opposed in all of the Cu–Cu pairs at 5.35 Å and all at 6.54 Å", "energy_meV_per_magnetic_atom": 0.1}]}, "ground_state": {"method": "r²SCAN", "program": "dft", "energy_above_hull_meV_per_atom": 0}, "notes_on_the_results": {"notes": ["By their coarse meshes of k-points, the list's energies can be several meV off.", "The lowest orders that were compared lie within 1 meV per magnetic atom of each other, so in this method the crystal would order only below about 10 K, if at all, unless other pairs of spins couple more strongly.", "The magnetic order is undecided, since the lowest states are too close to rank with confidence. One of them has opposed spins and no net moment, and the values are for another.", "This is the lowest state found from ten collinear starts. The list's distances and energies, per Cu, are from rougher runs with fewer k-points, on the structure relaxed from parallel spins. In the rougher runs, an opposed order at +0.1 meV per Cu has a gap in r²SCAN that is 0.05 eV wider than parallel spins'. The list leaves out further states, from +0.1 up.", "Without a U, the gap in r²SCAN of a compound with moments on an open d shell can be several times too narrow."]}}